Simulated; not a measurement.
{"formula": "RbNa2PbF8", "space_group": "P2/m", "property": "magnetocrystalline anisotropy and orbital moments", "method": {"name": "r²SCAN with spin–orbit coupling, in the projected form, by second variation", "program": "dft", "known_error": "Our tests hardly cover such a crystal, and so don't give its error. r²SCAN has no unique form for spins that can tilt. On 60 random magnets with small cells, in the DFT code but with older PAW data and coarser k-meshes, the spin–orbit part in its multicollinear form, which we trust less, differed from the projected form's by a median of 21%, and had the other sign for 6. In the projected form, second variation came within 10% of self-consistent runs for 56 of the 58 of those that had both."}, "notes": ["The anisotropy is for 0 K, and includes the dipolar energy. We haven't tested the orbital moments against measurements.", "The remaining notes are on the crystal's structure and ground state.", "Where the moments lie on non-metals, the gap in r²SCAN can be far narrower than a hybrid functional's.", "r²SCAN can choose the wrong magnetic order, or give one to a crystal that really has none."], "caution": "Some of these results are doubtful; see the notes after them.", "structure": {"cell": {"a": 5.051, "b": 7.876, "c": 5.069, "beta": 90.63}, "sites": [["Rb", "1a", 0, 0, 0], ["Na", "2l", 0.5, 0.2764, 0.5], ["Pb", "1b", 0, 0.5, 0], ["F", "2m", 0.4682, 0, 0.3099], ["F", "2n", 0.3261, 0.5, 0.2546], ["F", "4o", 0.1595, 0.3058, 0.7756]], "relaxed_in": "r²SCAN", "starting_structure": "a calculated one from the Alexandria database"}, "values": {"anisotropy_constant_MJ_per_m3": 0.001, "anisotropy_energy_meV_per_magnetic_atom": 0.0006, "easy_axis": "[1 0 0.13]", "hard_axis": "[−0.12 0 1]", "direction_is_clear_of_the_known_error": false, "orbital_moments_μB": {"spins along [1 0 0.13]": {"F1": 0.004}, "spins along b": {"F1": 0.005}}}, "ground_state": {"method": "r²SCAN", "program": "dft", "energy_above_hull_meV_per_atom": 24, "magnetic_order": "antiferromagnetic"}, "notes_on_the_results": {"notes": ["In the calculated order, spins are parallel out to 1.95 Å, and opposed in all of the F1–F1 pairs at 3.16 Å. An element's sites are numbered as they come in the structure. The real crystal's pattern can be another.", "These values may be far off, even in sign, since it is an insulator in which F's moment isn't that of a d shell.", "Spin–orbit coupling is added to the collinear state by second variation. In r²SCAN the spin moments within atomic spheres are F1 ±0.48 μB. Without spin–orbit coupling, and on a rough k-mesh, the gap is about 2.6 eV.", "The easiest direction comes out as [1 0 0.13]. Spins along b cost 0.0006 meV per magnetic atom more, and along [−0.12 0 1], the hardest, 0.0016. The barrier between the first two is K = 0.0010 MJ/m³. K is less than semilocal functionals usually miss by in an insulator, so which direction is easier isn't settled.", "In meV per magnetic atom, the energy along b less that along [1 0 0.13] is made of +0.0000 from spin–orbit coupling in second variation and +0.0006 from the dipolar fields between the atoms (without a sample's shape). Half the change in each element's spin–orbit energy is Rb +0.0004, Na +0.0000, Pb +0.0000, F −0.0004. That splits what two elements cause together equally between them, and would add up to the first part if second order were exact.", "Orbital moments are means over a site's atoms, projected on orthogonalised (Löwdin) atomic orbitals, in second variation, and positive where parallel to the atom's spin.", "The elements' parts nearly cancel, so second variation may be far off a self-consistent result.", "The dipolar part is summed over the spin density of the run without spin–orbit coupling. It leaves out each atom's field on itself, taking an atom to be all the points that lie nearest to it.", "In its projected form, r²SCAN sees the spin density only along the direction that is being tested, so a tilt of the spins away from that direction has no exchange field.", "The finest k-mesh has 240 points, with a smearing of 0.05 eV. The directions are compared by their free energies at that smearing. The PAW data and the cutoff, of 627 eV, are the defaults of the DFT code.", "The remaining notes are on the crystal's structure and ground state.", "The crystal's relaxation began in space group P-1 with 12 atoms in the primitive cell, and ended within 0.03 Å of the higher symmetry of space group P2/m."]}, "run_times": {"this_property": ["r²SCAN single point (24 atoms, 30 k-points, spin-polarised): 38 s on 4 vCPUs (Intel Xeon).", "NumPy and SciPy, dipolar sum over the spin density: 24 s on 4 vCPUs (Intel Xeon).", "r²SCAN single point with force-theorem magnetic anisotropy, continued from the converged state, 2 runs (24 atoms, 30 k-points, spin-polarised): 2.7 min and 8.7 min (240-point k-mesh for the non-self-consistent bands) on 4 vCPUs (Intel Xeon).", "Together these used 50 vCPU-minutes."]}}